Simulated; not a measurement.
{"formula": "Pd12Au3Ga", "space_group": "P4/mmm", "property": "magnetic ground state among collinear orders", "method": {"name": "r²SCAN", "program": "dft", "known_error": "On metals with no moment on V to Ni or in an f shell in our tests, it told rightly whether a magnet has a net moment or is an antiferromagnet in 4 of 7, gave moments to 7 of 18 that have no magnetic order, and made weak magnets' moments several times too large. Its competing phases and elements may have used any of our builds. Put on one zero, their energies agreed within 0.13 meV per atom in nine of ten, but about one magnetic run in fifty ended in another state."}, "notes": ["The moments are spins alone, and a site's is that within a sphere whose radius is about 0.4 of its atom's shortest bond.", "A label such as Pd1 counts that element's sites, in the structure's order.", "The values with spin–orbit coupling rest on a further run, with no atom moved and the spins started along c. All the others leave it out.", "This is the lowest state found from 11 collinear starts."], "caution": "Some of these results are doubtful; see the notes after them.", "structure": {"cell": {"a": 3.972, "c": 15.525}, "sites": [["Pd", "1a", 0, 0, 0], ["Pd", "1b", 0, 0, 0.5], ["Pd", "2g", 0, 0, 0.2542], ["Pd", "4i", 0, 0.5, 0.1272], ["Pd", "4i", 0, 0.5, 0.3826], ["Au", "1c", 0.5, 0.5, 0], ["Au", "2h", 0.5, 0.5, 0.2546], ["Ga", "1d", 0.5, 0.5, 0.5]], "relaxed_in": "r²SCAN", "starting_structure": "a calculated one from the Alexandria database"}, "values": {"magnetic_order": "ferromagnetic", "kind_of_order_is_decided_in_this_method": false, "net_moment_μB_per_formula_unit": 0.61, "magnetisation_T": 0.029, "site_moments_μB": {"Pd1": 0.12, "Pd3": 0.05, "Pd4": 0.09}, "spin_polarisation_at_fermi_level_percent": -10, "with_spin_orbit": {"net_spin_moment_μB_per_formula_unit": 0.48}, "without_it_on_the_same_k_points": {"net_spin_moment_μB_per_formula_unit": 0.69}}, "ground_state": {"method": "r²SCAN", "program": "dft", "energy_above_hull_meV_per_atom": 9}, "notes_on_the_results": {"notes": ["Its moments are too faint for the states to be ranked, so the kind of order isn't decided.", "The polarisation is averaged over about 0.1 eV, and is negative since it favours the minority spin.", "DFT often gives a metal weak moments that the real one lacks, so this one's may not be real."]}}